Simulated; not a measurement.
{"material": "amorphous Y₀.₉Si₀.₁O₁.₃₃N₀.₁₅ on GaN", "family": "amorphous insulators on GaN and silicon carbide", "design": {"channel": "GaN", "host": "Y", "guest": "Si", "share": 0.1, "nitrogen": 0.1}, "what": "one cell of amorphous Y₀.₉Si₀.₁O₁.₃₃N₀.₁₅", "formula": "Y36N6O53Si4", "method": "Quenched from the melt with the learned potential PET-MAD, which also gave the vibrations, and relaxed with its cell in r²SCAN (our DFT code). The gap with vibrations is from one snapshot, so its difference from the gap at rest is noisy. A gap is at Γ. It passes over one filled level for every 20 anions, and up to as many empty ones that are spread over fewer than ten atoms. The optical permittivity is from r²SCAN in VASP.", "check_against_measurements": {"summary": "Barriers for holes were compared with 18 photoemission values from three groups, mostly of simple oxides on GaN. A change of insulator within one group's values was 0.63 eV off, against 1.03 eV for predicting no change, but among the metal oxides alone it was hardly better than predicting no change. Barriers for electrons failed the same check (1.6 eV off, no better than no change), and oxynitrides, the interface's own dipole and the other properties are unchecked.", "properties": {"barrier for holes": {"bar": "missed, with an error in a change of 0.63 eV, where 0.5 was allowed and predicting no change gives 1.03", "least_change_taken_as_resolved": "0.65 eV"}}, "failed": {"barrier for electrons": "an error in a change of 1.63 eV, against a bar of 0.50 and 1.60 for predicting no change"}}, "known_limit": "Against 12 measured cases on GaN and SiC, ten of this method's conduction edges were within about 0.8 eV, as often high as low. MgO's was about 3 eV too low, and that of an oxide of Al and Ti 1.5 eV too high. So a change in the barrier for electrons between insulators was no better than predicting none.", "caveats": ["By our own rule, a cell is partly crystallised if its cations' strongest Bragg peak is over half a perfect crystal's. Glassy ones have 0.15 to 0.4 of it, and some lie between.", "The hybrid's gaps of these glasses can miss those of real films by about 2 eV either way. Silica's is 9.9 eV against a measured 8.9 (Afanas'ev and Stesmans, 2000), and MgO's barriers on GaN are 2.3 eV for holes and 0.1 for electrons, against a measured 1.2 and 2.8 (Supardan and colleagues, 2019)."], "quench_ps": 13.8, "partly_crystallised": false, "density_g_cm3": 4.829, "optical_permittivity_zz": 3.909, "gap_ev": {"r2scan": 3.592, "hse06": 4.422, "dielectric_dependent_pbe0": 5.197, "dielectric_dependent_pbe0_with_vibrations": 4.786}, "cations": {"Si": {"anions_around": 4.0, "median_bond_angstrom": 1.645}, "Y": {"anions_around": 6.139, "median_bond_angstrom": 2.295}}, "largest_force_left_ev_angstrom": 0.049, "structure_from_learned_potential": {"lattice_angstrom": [[11.353, 0.0, 0.0], [0.0, 11.353, 0.0], [0.0, 0.0, 11.353]], "sites_fractional": [["O", 0.5351, 0.1225, 0.8541], ["Y", 0.4045, 0.9694, 0.2488], ["N", 0.1679, 0.6121, 0.3093], ["O", 0.5771, 0.4899, 0.0763], ["Y", 0.5123, 0.2908, 0.124], ["Y", 0.054, 0.829, 0.7567], ["N", 0.5833, 0.158, 0.5876], ["Y", 0.9924, 0.018, 0.3952], ["O", 0.3941, 0.1057, 0.3864], ["O", 0.0961, 0.2734, 0.1487], ["Y", 0.4903, 0.2665, 0.429], ["O", 0.1437, 0.0875, 0.4929], ["Y", 0.1036, 0.9306, 0.1003], ["O", 0.1862, 0.1229, 0.963], ["O", 0.1076, 0.6721, 0.8319], ["Y", 0.0286, 0.5813, 0.9817], ["Y", 0.9543, 0.3446, 0.7997], ["Y", 0.6899, 0.0457, 0.4345], ["O", 0.1783, 0.4956, 0.0978], ["Y", 0.2155, 0.3308, 0.0045], ["O", 0.0897, 0.743, 0.0844], ["O", 0.8524, 0.3671, 0.419], ["Y", 0.5297, 0.5655, 0.2496], ["Si", 0.9757, 0.197, 0.129], ["N", 0.9166, 0.6492, 0.4395], ["O", 0.8523, 0.1303, 0.5133], ["O", 0.4315, 0.1177, 0.1223], ["O", 0.8768, 0.2852, 0.2016], ["O", 0.4553, 0.7295, 0.1802], ["Y", 0.2607, 0.6713, 0.1373], ["Y", 0.215, 0.5411, 0.7453], ["O", 0.8243, 0.9143, 0.3569], ["Y", 0.2855, 0.4851, 0.4141], ["N", 0.0501, 0.1636, 0.7575], ["N", 0.9458, 0.1789, 0.9828], ["O", 0.8468, 0.7835, 0.1015], ["O", 0.6062, 0.4383, 0.7538], ["O", 0.1823, 0.5944, 0.5592], ["O", 0.405, 0.3235, 0.9698], ["Y", 0.5275, 0.7834, 0.4612], ["Y", 0.7674, 0.4455, 0.0695], ["Y", 0.0101, 0.4918, 0.5258], ["Si", 0.7783, 0.3184, 0.3063], ["O", 0.9279, 0.5386, 0.1537], ["O", 0.0919, 0.3997, 0.6702], ["O", 0.674, 0.9034, 0.5608], ["Y", 0.4875, 0.7796, 0.9899], ["O", 0.1079, 0.4283, 0.89], ["Y", 0.7507, 0.578, 0.7583], ["Y", 0.3157, 0.0126, 0.5331], ["O", 0.4493, 0.8807, 0.6217], ["O", 0.3875, 0.6732, 0.7111], ["O", 0.0813, 0.8687, 0.3022], ["O", 0.6325, 0.6787, 0.8936], ["O", 0.3983, 0.8816, 0.8393], ["O", 0.981, 0.9064, 0.5857], ["O", 0.5711, 0.9282, 0.3318], ["Y", 0.7396, 0.2946, 0.5937], ["Y", 0.4608, 0.2611, 0.7327], ["O", 0.6622, 0.6488, 0.5847], ["O", 0.9915, 0.0741, 0.2006], ["O", 0.0319, 0.9625, 0.9021], ["Si", 0.3616, 0.8129, 0.716], ["O", 0.6138, 0.4112, 0.4994], ["O", 0.6781, 0.2185, 0.327], ["Y", 0.1731, 0.7547, 0.4445], ["O", 0.2942, 0.9083, 0.0882], ["Y", 0.8302, 0.791, 0.5503], ["Y", 0.5853, 0.9955, 0.7083], ["O", 0.3716, 0.4363, 0.7608], ["Y", 0.7451, 0.5472, 0.4347], ["O", 0.3602, 0.6293, 0.9707], ["O", 0.1254, 0.3722, 0.4225], ["O", 0.6848, 0.2742, 0.0447], ["Y", 0.7696, 0.8224, 0.9263], ["O", 0.4271, 0.3939, 0.2796], ["Y", 0.7234, 0.13, 0.9312], ["O", 0.7082, 0.4372, 0.2619], ["Y", 0.065, 0.4389, 0.2448], ["O", 0.7615, 0.9798, 0.8027], ["O", 0.3352, 0.8567, 0.4066], ["O", 0.854, 0.4515, 0.648], ["O", 0.6623, 0.6872, 0.3261], ["O", 0.368, 0.3582, 0.5448], ["Y", 0.1756, 0.2436, 0.6005], ["Y", 0.6996, 0.8471, 0.2104], ["Y", 0.8967, 0.0649, 0.6851], ["Y", 0.4942, 0.5219, 0.6114], ["O", 0.4431, 0.6064, 0.4362], ["Si", 0.0554, 0.1105, 0.8958], ["O", 0.3208, 0.143, 0.6863], ["O", 0.8608, 0.4961, 0.9068], ["O", 0.7967, 0.2208, 0.7655], ["O", 0.8665, 0.7451, 0.7502], ["Y", 0.3745, 0.054, 0.9558], ["Y", 0.4841, 0.504, 0.9067], ["O", 0.2307, 0.8486, 0.665], ["Y", 0.9632, 0.7149, 0.2494], ["N", 0.63, 0.9149, 0.0305]]}, "structure_after_r2scan": {"lattice_angstrom": [[11.335, -0.446, 0.348], [-0.446, 11.216, -0.306], [0.348, -0.306, 11.517]], "sites_fractional": [["O", 0.5441, 0.1174, 0.8554], ["Y", 0.433, 0.9701, 0.2435], ["N", 0.2495, 0.6086, 0.2864], ["O", 0.5451, 0.4998, 0.0861], ["Y", 0.5056, 0.3001, 0.1287], ["Y", 0.0651, 0.8172, 0.7218], ["N", 0.5538, 0.1597, 0.5946], ["Y", 0.044, 0.0322, 0.4253], ["O", 0.3951, 0.106, 0.3797], ["O", 0.0574, 0.2896, 0.116], ["Y", 0.4912, 0.2693, 0.436], ["O", 0.1778, 0.1032, 0.5386], ["Y", 0.1169, 0.9505, 0.1286], ["O", 0.1693, 0.0819, 0.9754], ["O", 0.109, 0.6889, 0.835], ["Y", 0.0077, 0.6036, 0.9816], ["Y", 0.9264, 0.3596, 0.7898], ["Y", 0.7452, 0.0271, 0.3962], ["O", 0.1804, 0.5122, 0.0618], ["Y", 0.1804, 0.3332, 0.9594], ["O", 0.0819, 0.7585, 0.0986], ["O", 0.8468, 0.3728, 0.4044], ["Y", 0.4676, 0.5869, 0.2521], ["Si", 0.9714, 0.1709, 0.1484], ["N", 0.9127, 0.6438, 0.4278], ["O", 0.8812, 0.1228, 0.51], ["O", 0.4844, 0.1068, 0.1038], ["O", 0.8486, 0.216, 0.2153], ["O", 0.4735, 0.7618, 0.1617], ["Y", 0.2636, 0.7, 0.1125], ["Y", 0.195, 0.5455, 0.7416], ["O", 0.8428, 0.8882, 0.306], ["Y", 0.2768, 0.4654, 0.4263], ["N", 0.0449, 0.1924, 0.817], ["N", 0.9357, 0.081, 0.0307], ["O", 0.8302, 0.7291, 0.0778], ["O", 0.5632, 0.4567, 0.7703], ["O", 0.1625, 0.6039, 0.5547], ["O", 0.3799, 0.2956, 0.9864], ["Y", 0.5421, 0.7919, 0.4618], ["Y", 0.744, 0.485, 0.0748], ["Y", 0.9933, 0.4859, 0.5154], ["Si", 0.7719, 0.3007, 0.3031], ["O", 0.9249, 0.5361, 0.1589], ["O", 0.0784, 0.3923, 0.653], ["O", 0.7007, 0.9134, 0.541], ["Y", 0.5093, 0.7995, 0.9669], ["O", 0.0713, 0.4515, 0.8782], ["Y", 0.7381, 0.5785, 0.7588], ["Y", 0.3529, 0.0252, 0.5505], ["O", 0.4738, 0.8795, 0.6319], ["O", 0.375, 0.6715, 0.7119], ["O", 0.1057, 0.8698, 0.3193], ["O", 0.6495, 0.7054, 0.8792], ["O", 0.3938, 0.8852, 0.8442], ["O", 0.9865, 0.9134, 0.5781], ["O", 0.5946, 0.9262, 0.3246], ["Y", 0.7438, 0.2782, 0.5682], ["Y", 0.4779, 0.2581, 0.7527], ["O", 0.6628, 0.6535, 0.5765], ["O", 0.0384, 0.0982, 0.2423], ["O", 0.0038, 0.9535, 0.8431], ["Si", 0.3678, 0.816, 0.7182], ["O", 0.6155, 0.4118, 0.5144], ["O", 0.6768, 0.2071, 0.3689], ["Y", 0.2075, 0.7473, 0.4251], ["O", 0.301, 0.9207, 0.1005], ["Y", 0.8337, 0.7814, 0.554], ["Y", 0.6131, 0.0126, 0.698], ["O", 0.3024, 0.4016, 0.802], ["Y", 0.7301, 0.5406, 0.4123], ["O", 0.3729, 0.6512, 0.9618], ["O", 0.1058, 0.3925, 0.3869], ["O", 0.6811, 0.2981, 0.0313], ["Y", 0.8047, 0.8395, 0.9171], ["O", 0.4227, 0.3872, 0.2978], ["Y", 0.6937, 0.1071, 0.9735], ["O", 0.697, 0.4006, 0.2512], ["Y", 0.081, 0.4616, 0.2204], ["O", 0.7634, 0.9864, 0.8051], ["O", 0.3677, 0.8645, 0.4166], ["O", 0.8393, 0.4456, 0.6459], ["O", 0.6432, 0.6657, 0.3102], ["O", 0.3614, 0.366, 0.5634], ["Y", 0.1976, 0.2483, 0.6695], ["Y", 0.687, 0.8169, 0.1859], ["Y", 0.9115, 0.0692, 0.6978], ["Y", 0.4925, 0.5325, 0.6112], ["O", 0.4363, 0.6115, 0.4531], ["Si", 0.0387, 0.0833, 0.9157], ["O", 0.3246, 0.1356, 0.741], ["O", 0.8366, 0.5076, 0.9016], ["O", 0.7914, 0.2123, 0.7321], ["O", 0.8733, 0.7347, 0.7318], ["Y", 0.3673, 0.068, 0.9512], ["Y", 0.4431, 0.4893, 0.9247], ["O", 0.2513, 0.8566, 0.657], ["Y", 0.9445, 0.7336, 0.2528], ["N", 0.6625, 0.9213, 0.0324]]}, "run_times": ["r²SCAN and HSE06 on the channel's crystal in our DFT code (4 atoms): 11 s on 16 vCPUs (Intel Xeon).", "melt, quench and vibrations of the glass with PET-MAD, 6 runs (99 atoms): 2,158 to 2,741 s each on 4 vCPUs (AMD EPYC).", "r²SCAN relaxation of the glass in our DFT code, 6 runs (99 atoms): 175 to 504 s each on 16 vCPUs (AMD EPYC, Intel Xeon).", "levels of the glass in our DFT code, once with HSE06 and twice with dielectric-dependent PBE0, 6 runs (99 atoms): 181 to 263 s each on 16 vCPUs (AMD EPYC).", "melt and quench of the insulator on the channel with PET-MAD, 10 runs (283 atoms): 1,406 to 5,101 s each on 16 vCPUs (AMD EPYC).", "r²SCAN relaxation of the stack in our DFT code, 10 runs (373 atoms): 335 to 812 s each on 16 vCPUs (AMD EPYC, Intel Xeon)."]}